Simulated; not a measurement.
{"formula": "Cu2SiO3", "space_group": "Imm2", "property": "a calculation that gave no result", "of": {"calculation": "a switching path"}, "method": {"name": "a switching path, for the crystal as relaxed in r²SCAN", "program": "The DFT code for the ground state"}, "notes": ["The remaining notes are on the crystal's structure and ground state.", "r²SCAN binds monovalent Cu in oxides too weakly against divalent Cu and the metal, by about 0.1 eV for each Cu atom in our test against measurement. So it makes Cu₂O unstable against CuO and Cu, though the real one is stable.", "r²SCAN puts Cu's and Ag's filled d levels too high, so such a compound's gap is typically 0.8 to 1.5 eV too narrow, and can close."], "caution": "The crystal's structure or ground state is in some doubt; see the notes after the results.", "structure": {"cell": {"a": 2.834, "b": 10.689, "c": 4.382}, "sites": [["Cu", "4d", 0, 0.278, 0], ["Si", "2a", 0, 0, 0.0418], ["O", "2b", 0, 0.5, 0.341], ["O", "4d", 0, 0.1264, 0.2458]], "relaxed_in": "r²SCAN", "starting_structure": "a guess, made by putting other elements into a known structure and scaling its cell"}, "ground_state": {"method": "r²SCAN", "program": "dft", "energy_above_hull_meV_per_atom": 231, "magnetic_order": "none"}, "notes_on_the_results": {"notes": ["The polarisation would be the change from a reference, a non-polar structure halfway to the reversed crystal, and each near one that DFT was given couldn't be relaxed, or changed too far as it relaxed. The search went on to far references, which take a large shear, or a shift of over 1.2 Å for some atom or 0.56 Å as a root mean square, but any that DFT was given couldn't be relaxed, or changed too far as it relaxed.", "The remaining notes are on the crystal's structure and ground state.", "The crystal's relaxation moved far from the starting structure."]}, "run_times": {"this_calculation": ["r²SCAN relaxation, 6 runs (6 atoms): from 11 s (576 k-points, 4 steps) to 23 s (320 k-points, 16 steps) on 4 vCPUs (AMD EPYC), summing to 98 s.", "r²SCAN relaxation, 4 runs (6 atoms): from 8 s (1,512 k-points, 4 steps) to 28 s (1,440 k-points, 7 steps) on 16 vCPUs (AMD EPYC), summing to 79 s.", "r²SCAN single point, 2 runs (6 atoms, 1,600 k-points): 14 to 15 s each on 4 vCPUs (AMD EPYC).", "The learned potential PET-OMat, screening of polarisation-switching paths (6 atoms, 2 paths): 14 s on 4 vCPUs (AMD EPYC).", "Together these used 30 vCPU-minutes."]}}